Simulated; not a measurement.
{"formula": "Ca2CuO3", "space_group": "Immm", "property": "sound speeds, the Debye temperature, and rough estimates of the thermal conductivity", "method": {"name": "Christoffel's equation for sound, starting from the crystal as relaxed in r²SCAN+U (U = 3 eV on Cu)", "program": "dft", "run_in": "r²SCAN+U", "by_quantity": ["Debye temperature, longitudinal speed of sound, transverse speed of sound: r²SCAN+U, from the elastic constants"], "in_general": "The elastic constants, from strained cells in the ground state's own method, give the speeds and the Debye temperature. Cahill's model gives the conductivity of a glass, and Slack's formula a rough one for the crystal, with no scattering calculated and the anharmonicity guessed from Poisson's ratio. In our test on 51 measured crystals, with r²SCAN's elastic constants, Slack's was typically off by a factor of 2.6, either way. The ground state's own program gives the stresses. Our own scripts fit the elastic constants to them, and apply the published formulas."}, "values": {"longitudinal_sound_speed_of_a_polycrystal_in_km/s": 7.17, "shear_sound_speed_of_a_polycrystal_in_km/s": 4.08, "Debye_mean_of_the_sound_speeds_in_km/s": 4.43, "highest_sound_speed_in_any_direction_in_km/s": 8.6, "lowest_sound_speed_in_any_direction_in_km/s": 3.15, "acoustic_impedance_of_a_polycrystal_in_MRayl": 30.6, "Debye_temperature_from_the_elastic_constants_in_K": 570, "least_lattice_thermal_conductivity_at_300_K_by_Cahill's_model_in_W/(m_K)": 1.27, "lattice_thermal_conductivity_at_300_K_by_Slack's_formula_in_W/(m_K)": 18.2}, "structure": {"cell": {"a": 3.242, "b": 3.776, "c": 12.183}, "sites": [["Ca", "4i", 0, 0, 0.3501], ["Cu", "2a", 0, 0, 0], ["O", "2d", 0.5, 0, 0.5], ["O", "4i", 0, 0, 0.1608]], "relaxed_in": "r²SCAN+U (U = 3 eV on Cu)", "starting_structure": "a measured one from the Crystallography Open Database"}, "notes_on_the_results": {"notes": ["Sound, from the elastic constants by the DFT code's r²SCAN+U: in a polycrystal 7.17 km/s lengthwise and 4.08 in shear, from a bulk modulus of 125 GPa, a shear modulus of 70.9 GPa and a density of 4.27 g/cm³. Its acoustic impedance is 30.6 MRayl.", "The three waves' speeds in km/s are 6.72, 3.30 and 3.15 along a; 8.18, 5.17 and 3.15 along b; 8.03, 5.17 and 3.30 along c. Over all directions they range from 3.15 to 8.60.", "Debye temperature: 570 K, from a mean speed of 4.43 km/s, which is over the single crystal's directions and weights the slowest waves most.", "Cahill's model gives 1.27 W/(m K) at 300 K for the conductivity that its lattice would have as a glass, which is roughly the least that it could have.", "Slack's formula gives 18 W/(m K) at 300 K, for 6 atoms in the primitive cell and a Grüneisen parameter of 1.55, which is only guessed from Poisson's ratio, 0.26. No scattering of phonons was calculated."]}, "run_times": {"this_calculation": ["r²SCAN+U relaxation in a fixed cell for the elastic constants (12 atoms, 135 k-points, spin-polarised, 3 steps): 4 s on one H100 GPU.", "r²SCAN+U relaxation in a fixed cell for the elastic constants, 8 runs (12 atoms, 135 k-points, spin-polarised): from 16 s to 60 s (both of those: 4 steps) on 4 vCPUs, summing to 5.2 min.", "Together these used 21 vCPU-minutes and 4 s of an H100."]}}